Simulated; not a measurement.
{"formula": "KCrAs2OSe6", "space_group": "C2", "property": "refractive index and optical absorption", "method": {"name": "r²SCAN+rVV10 by independent particles, moved to HSE06's gap, without excitons, local fields, phonons or spin–orbit coupling", "program": "dft", "known_error": "We have no test on magnets, and in our tests on 54 other crystals with direct gaps over 1.2 eV, it missed the refractive index measured below the gap by 3% on average."}, "notes": ["In a magnet one shift for all transitions is crude, and those within an ion's own shell, which colour many such crystals, are missing.", "The onsets share the error of HSE06's gap. In our tests on 44 magnetic insulators of 3d metals, HSE06 missed the measured gap, mostly an edge of absorption, by 0.7 eV on average, and was usually too wide.", "The remaining notes are on the crystal's structure and ground state.", "Without a U, the gap in r²SCAN+rVV10 of a compound with moments on an open d shell can be several times too narrow.", "r²SCAN+rVV10 can choose the wrong magnetic order, or give one to a crystal that really has none."], "caution": "Some of these results are doubtful; see the notes after them.", "structure": {"cell": {"a": 8.562, "b": 10.757, "c": 6.458, "beta": 100.54}, "sites": [["K", "2a", 0, 0, 0], ["Cr", "2b", 0, 0.4739, 0.5], ["As", "4c", 0.1914, 0.8101, 0.57], ["O", "2b", 0, 0.8853, 0.5], ["Se", "4c", 0.1547, 0.6318, 0.7519], ["Se", "4c", 0.1718, 0.4614, 0.2225], ["Se", "4c", 0.1836, 0.3106, 0.716]], "relaxed_in": "r²SCAN+rVV10", "starting_structure": "a calculated one from the Open Quantum Materials Database"}, "values": {"refractive_index_at_long_wavelengths": 2.57, "electronic_permittivity": 6.61, "refractive_index_at_589_nm": 3.1, "refractive_index_at_589_nm_by_polarisation": {"at 42° from a": 2.83, "at 32° from c": 3.15, "along b": 3.29}, "birefringence_at_long_wavelengths": 0.24, "birefringence_at_589_nm": 0.458, "abbe_number": null, "onset_of_direct_absorption_at_1_per_μm_eV": 2.05, "onset_above_band_gap_eV": 0.12, "onset_of_direct_absorption_at_10_per_μm_eV": 2.4, "direct_absorption_at_589_nm_per_μm": 1.9, "efficiency_of_an_ideal_solar_cell_0.5_μm_thick_by_direct_absorption_percent": 20.5}, "ground_state": {"method": "r²SCAN+rVV10", "program": "dft", "energy_above_hull_meV_per_atom": 156, "magnetic_order": "antiferromagnetic"}, "notes_on_the_results": {"notes": ["Every transition is moved up by 0.57 eV, which makes the least direct gap 1.97 eV, as in HSE06. The band gap in HSE06 is 1.93 eV, and without phonons nothing is absorbed between the two.", "The transition across r²SCAN+rVV10's least direct gap is weak: its Kane energy 2|p|²/m is 0.43 eV, as a mean over polarisations. The first transition at that point whose mean Kane energy is 1 eV or more lies 1.76 eV higher.", "The polarisations' onsets lie close together: their spread, from where one reaches 1 per μm to where all do, is 0.08 eV.", "Up to 9 eV, the mean ε₂, smoothed by 0.1 eV, has peaks of 6.8 at 4.5 eV and 6.1 at 6.2 eV.", "Light of 589 nm lies above the direct gap, so the index there is the real part of a complex one, which we haven't tested and which can change fast with the wavelength. The mean index rises by 0.3064 from 656 to 486 nm, for an Abbe number of 6.9, which doesn't count, since the crystal absorbs at or near those wavelengths.", "Sunlight (AM1.5G) offers 16.3 mA/cm² above the band gap of 1.93 eV, of which a film 500 nm thick on a mirror, with no reflection at its front, absorbs 13.7. With only the radiative loss of a perfect absorber with that gap, a film's efficiency would be 20.5%.", "The remaining notes are on the crystal's structure and ground state.", "The crystal's relaxation moved far from the starting structure."]}, "run_times": {"this_property": ["HSE06 single point with band energies (22 atoms, 12 k-points, bands at 10 k-points, spin-polarised): 2.1 min on 16 vCPUs (Intel Xeon).", "r²SCAN+rVV10 single point with independent-particle optics (22 atoms, 72 k-points, 36-point k-mesh for the optics, 270 bands, k·p interpolation between the k-points, spin-polarised): 2.5 min on 16 vCPUs (Intel Xeon).", "r²SCAN+rVV10 single point with independent-particle optics (22 atoms, 72 k-points, 1 k-point for the optics, 44 empty bands, spin-polarised): 1.8 min on 16 vCPUs (Intel Xeon).", "Together these used 1.7 vCPU-hours."]}}